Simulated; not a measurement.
{"material": "amorphous SiO₂/largely crystalline HfO₂ with an oxide layer of Pm", "family": "dipole layers between amorphous silica and largely crystalline hafnia", "design": {"dopant": "Pm", "codopant": null, "share": 50}, "added_cations_1e14_per_cm2": {"Pm": 7.26}, "method": "Learned potentials made this structure. NEP89 quenched the two films, and PET-MAD relaxed them, and then, with every mass set to 25 u, melted the middle of the stack at 5000 K, held it at 3200 K for 4.5 ps, cooled it to 1400 K in 9 ps and then to 100 K, and relaxed it. r²SCAN in our DFT code at 500 eV (PAW, Γ point, dipole correction) then relaxed it for up to 12 steps, towards 0.12 eV/Å. Atoms tagged 0 stayed where the potentials put them, and those tagged 2 moved as one body. The undoped stacks' and crystalline oxides' values were calculated beforehand in our DFT code, with the same PAW files. A threshold shift is the vacuum step of a blank, which is the same stack with a layer of HfO₂, less this stack's. The learned potential is poor for open 4f shells, so it melted La in place of Pm, and only the DFT relaxation tells the two apart. There Pm is trivalent, with its 4f electrons held in the core, so their levels are left out of the gap.", "check_against_measurements": "This method missed its check: for six elements, differences between mean shifts were 0.32 V off, where 0.25 was allowed and predicting no change gives 0.44. That supports a large change's direction, and not its size. The other quantities are unchecked. No measured shift was compared for Pm.", "limits": "There is no silicon channel, gate metal or fixed charge, and the layer was put at the interface by hand. The potentials have no explicit long-range electrostatics. PET-MAD's energies favour large dipoles more than r²SCAN's do, so it probably exaggerates differences between layers. The slab's free faces can set its gap. The melt's height is fixed by an assumed volume for each oxide, which the added thickness mostly repeats.", "note": "This is one small glass. Its step scatters from glass to glass by 0.6 to 1.2 V, depending on the layer, so only the mean of many is a prediction. A state's shares are as our DFT code divides it among the atoms, and another division would give other shares.", "caution": "Some of these results are doubtful; see the notes after them.", "zero_of_the_shifts": "The blank only adds HfO₂ to HfO₂, which should shift nothing, yet its vacuum step lies 0.26 ± 0.05 V from that of the stack with no layer, for an unknown cause. So the zero of these shifts is unsure by about that much, and those from the blank were mostly more negative than the measured ones.", "threshold_shift_of_all_cells_V": {"mean": -0.532, "standard_error": 0.08, "cells": 127, "mean_from_the_stack_with_no_layer": -0.267}, "r2SCAN": {"vacuum_step_hafnia_less_silica_eV": -1.193, "slab_gap_eV": 4.378, "highest_filled_state_shares": {"Si": 0.0, "O": 0.95, "Hf": 0.02, "Pm": 0.02}, "lowest_empty_state_shares": {"Si": 0.0, "O": 0.48, "Hf": 0.36, "Pm": 0.16}, "threshold_shift_V": -0.333, "largest_force_left_eV_per_angstrom": 0.674, "dopants": {"Pm": {"effective_coordination_number": 5.18, "oxygen_bond_angstrom": 2.351, "share_of_its_oxygens_on_Si": 0.42, "share_of_its_oxygens_on_Hf": 0.64}}, "Si_O_Si_bridges": 43, "oxygens_on_one_Si": 11, "O_O_bonds": 0}, "structure_from_the_learned_potentials": {"cell_angstrom": [10.5, 10.5, 30.0], "elements": "Si Si O O Si O Si O Si Si O O O O O O Si O O Si O O Si O O O O O Si O O O O Si O O Si Si O O Si O Si Si O O Si Si O O O O O O Si O O O O O O O Si O O Si O Si Si O O Si O O O Hf Hf O Hf Hf O Hf Hf O O O O O O Hf O O O O O O O O O Hf Hf O O O Hf Hf O O O Hf O O O O Hf O Hf O O Hf Hf O Hf Hf Hf Hf O O O O O Hf O Hf O O O O O Hf O O O Hf O O Pm O O Pm Pm O Pm Pm O Pm O Pm O O O O Pm O", "tags": "10101111000111100010000110110000000110011110001110101001110001100001000111221222111212212211122122212112111212222121112212112121112222112121112211111111111111111111", "positions_angstrom": [[4.569, 5.818, 14.298], [3.743, 7.962, 6.454], [10.366, 6.947, 13.835], [6.683, 7.696, 8.349], [8.909, 6.409, 14.297], [1.202, 7.755, 9.86], [7.958, 9.69, 11.208], [2.724, 5.64, 9.515], [7.82, 4.75, 7.507], [2.595, 2.684, 7.783], [5.491, 1.182, 6.62], [9.088, 2.842, 12.812], [7.992, 6.166, 12.962], [4.749, 0.39, 11.103], [6.789, 9.7, 10.055], [7.615, 5.301, 9.025], [2.109, 6.927, 8.763], [10.08, 1.79, 8.62], [6.344, 6.738, 10.809], [6.416, 6.373, 9.233], [4.412, 10.348, 8.582], [3.906, 3.559, 8.102], [4.159, 0.345, 7.046], [10.179, 0.474, 13.246], [7.391, 9.151, 12.594], [9.396, 4.462, 7.344], [6.157, 4.576, 12.369], [4.376, 0.144, 13.736], [6.806, 7.455, 6.737], [1.114, 6.364, 7.631], [6.284, 1.548, 9.117], [2.072, 2.208, 9.22], [2.573, 7.153, 5.602], [4.028, 4.717, 9.223], [5.128, 5.672, 8.57], [0.371, 1.815, 11.131], [10.442, 8.802, 9.629], [6.64, 1.864, 7.551], [7.368, 5.939, 6.482], [7.016, 1.114, 15.197], [4.492, 1.168, 12.501], [3.915, 4.626, 13.38], [9.615, 1.523, 12.108], [9.496, 8.738, 6.809], [3.752, 9.564, 6.154], [1.523, 3.654, 7.11], [0.098, 0.668, 14.804], [0.745, 1.359, 9.646], [4.432, 4.1, 10.652], [0.493, 5.216, 5.414], [9.039, 5.005, 15.163], [6.892, 3.44, 7.274], [5.436, 6.891, 13.314], [9.544, 8.254, 8.37], [1.056, 6.641, 6.039], [9.348, 8.851, 10.824], [0.752, 10.223, 9.53], [5.691, 2.32, 12.714], [3.296, 7.754, 8.018], [2.926, 1.389, 6.893], [8.011, 1.134, 7.154], [2.133, 2.403, 16.923], [4.616, 3.643, 12.222], [10.473, 7.84, 5.857], [5.292, 7.533, 6.121], [9.605, 1.288, 7.126], [10.063, 10.273, 6.744], [5.558, 0.218, 9.719], [0.107, 3.94, 6.406], [7.954, 8.522, 6.267], [10.096, 2.412, 6.017], [6.513, 6.152, 12.302], [0.23, 3.763, 18.563], [3.371, 5.986, 20.736], [1.926, 4.06, 22.769], [8.646, 0.559, 24.151], [1.858, 9.522, 19.386], [4.644, 7.565, 22.576], [3.399, 0.561, 24.16], [6.06, 2.311, 23.05], [8.515, 2.207, 20.729], [3.113, 7.668, 16.737], [4.627, 0.455, 20.508], [9.896, 4.063, 22.565], [2.817, 3.872, 19.512], [9.895, 0.562, 22.569], [4.695, 2.315, 24.527], [8.645, 9.232, 19.992], [4.645, 0.565, 22.573], [0.812, 5.811, 23.051], [5.956, 9.362, 20.879], [1.885, 5.733, 17.233], [5.579, 2.372, 20.871], [9.894, 7.562, 22.566], [1.925, 7.563, 22.771], [1.355, 8.102, 15.801], [9.943, 2.314, 24.525], [7.503, 9.312, 24.575], [7.502, 5.807, 24.58], [1.686, 2.308, 18.841], [6.06, 9.311, 23.053], [2.675, 9.554, 17.526], [7.568, 9.587, 16.988], [2.252, 2.312, 24.586], [1.934, 5.894, 19.252], [9.691, 0.5, 20.39], [0.38, 5.617, 20.72], [2.253, 9.312, 24.585], [0.621, 9.59, 20.983], [3.397, 7.562, 24.162], [7.174, 0.561, 22.759], [4.645, 4.069, 22.575], [1.925, 0.562, 22.772], [5.65, 4.038, 18.804], [0.812, 2.311, 23.054], [0.474, 0.512, 18.773], [8.364, 1.063, 16.602], [5.943, 5.854, 20.954], [9.944, 9.308, 24.525], [8.648, 7.558, 24.152], [9.837, 3.826, 20.438], [7.501, 2.309, 24.574], [7.122, 2.611, 19.229], [4.768, 7.499, 20.32], [0.811, 9.311, 23.054], [4.568, 4.287, 20.457], [7.175, 4.061, 22.76], [3.74, 7.031, 18.56], [3.293, 6.688, 14.818], [2.968, 0.976, 19.614], [7.171, 7.559, 22.767], [3.397, 4.061, 24.162], [9.944, 5.809, 24.522], [8.648, 4.059, 24.15], [8.3, 0.88, 18.682], [9.67, 10.155, 15.674], [4.694, 5.812, 24.537], [5.745, 0.702, 18.839], [2.252, 5.812, 24.582], [7.011, 9.587, 18.877], [7.697, 2.963, 17.248], [8.126, 4.459, 19.641], [4.696, 9.314, 24.531], [6.058, 5.809, 23.058], [4.559, 8.821, 15.937], [8.447, 0.746, 11.304], [6.532, 9.197, 14.651], [5.625, 5.26, 15.398], [6.371, 7.655, 18.968], [3.554, 0.556, 16.013], [8.591, 6.939, 20.429], [3.42, 2.382, 12.31], [7.408, 3.31, 14.123], [1.617, 8.241, 13.723], [8.849, 6.623, 18.186], [7.031, 5.486, 17.37], [8.169, 7.427, 15.329], [9.869, 8.212, 16.995], [0.613, 2.232, 20.826], [3.509, 9.14, 20.465], [1.643, 0.223, 14.822], [1.053, 7.734, 18.914], [0.657, 4.151, 16.186], [10.0, 2.046, 15.512]]}, "structure_after_r2SCAN": {"cell_angstrom": [10.5, 10.5, 30.0], "elements": "Si Si O O Si O Si O Si Si O O O O O O Si O O Si O O Si O O O O O Si O O O O Si O O Si Si O O Si O Si Si O O Si Si O O O O O O Si O O O O O O O Si O O Si O Si Si O O Si O O O Hf Hf O Hf Hf O Hf Hf O O O O O O Hf O O O O O O O O O Hf Hf O O O Hf Hf O O O Hf O O O O Hf O Hf O O Hf Hf O Hf Hf Hf Hf O O O O O Hf O Hf O O O O O Hf O O O Hf O O Pm O O Pm Pm O Pm Pm O Pm O Pm O O O O Pm O", "tags": "10101111000111100010000110110000000110011110001110101001110001100001000111221222111212212211122122212112111212222121112212112121112222112121112211111111111111111111", "positions_angstrom": [[4.347, 6.217, 14.171], [3.743, 7.962, 6.454], [10.295, 6.188, 14.114], [6.683, 7.696, 8.349], [8.678, 6.415, 14.262], [1.187, 7.732, 9.879], [7.931, 9.735, 11.164], [2.714, 5.635, 9.514], [7.82, 4.75, 7.507], [2.595, 2.684, 7.783], [5.491, 1.182, 6.62], [9.043, 3.002, 12.385], [8.028, 6.409, 12.767], [4.693, 0.525, 11.085], [6.726, 9.686, 10.045], [7.615, 5.301, 9.025], [2.109, 6.927, 8.763], [10.08, 1.79, 8.62], [6.274, 6.796, 10.776], [6.416, 6.373, 9.233], [4.412, 10.348, 8.582], [3.906, 3.559, 8.102], [4.159, 0.345, 7.046], [9.839, 0.615, 13.229], [7.351, 9.303, 12.564], [9.396, 4.462, 7.344], [6.152, 4.758, 12.506], [4.438, 0.412, 13.754], [6.806, 7.455, 6.737], [1.114, 6.364, 7.631], [6.284, 1.548, 9.117], [2.072, 2.208, 9.22], [2.573, 7.153, 5.602], [4.028, 4.717, 9.223], [5.128, 5.672, 8.57], [0.458, 1.683, 11.134], [10.439, 8.794, 9.622], [6.64, 1.864, 7.551], [7.368, 5.939, 6.482], [6.963, 1.234, 14.912], [4.495, 1.362, 12.468], [3.874, 4.891, 13.326], [9.555, 1.578, 11.936], [9.496, 8.738, 6.809], [3.752, 9.564, 6.154], [1.523, 3.654, 7.11], [-0.091, 1.05, 14.688], [0.765, 1.321, 9.615], [4.503, 4.188, 10.657], [0.493, 5.216, 5.414], [8.26, 5.126, 15.162], [6.892, 3.44, 7.274], [5.425, 7.133, 13.258], [9.544, 8.254, 8.37], [1.056, 6.641, 6.039], [9.363, 8.85, 10.848], [0.779, 10.185, 9.453], [5.718, 2.491, 12.579], [3.296, 7.754, 8.018], [2.926, 1.389, 6.893], [8.011, 1.134, 7.154], [1.802, 2.824, 16.594], [4.626, 3.833, 12.254], [10.473, 7.84, 5.857], [5.292, 7.533, 6.121], [9.605, 1.288, 7.126], [10.063, 10.273, 6.744], [5.531, 0.246, 9.729], [0.107, 3.94, 6.406], [7.954, 8.522, 6.267], [10.096, 2.412, 6.017], [6.486, 6.326, 12.292], [-0.219, 4.061, 18.165], [2.981, 6.34, 20.368], [1.504, 4.401, 22.413], [8.224, 0.9, 23.795], [1.473, 9.9, 19.026], [4.222, 7.906, 22.219], [2.977, 0.902, 23.804], [5.638, 2.652, 22.694], [8.143, 2.565, 20.425], [2.793, 8.07, 16.348], [4.23, 0.786, 20.136], [9.474, 4.404, 22.208], [2.385, 4.256, 19.168], [9.473, 0.903, 22.212], [4.273, 2.655, 24.171], [8.255, 9.501, 19.732], [4.223, 0.906, 22.216], [0.39, 6.152, 22.694], [5.554, 9.7, 20.534], [1.481, 6.13, 16.877], [5.179, 2.69, 20.526], [9.472, 7.903, 22.209], [1.503, 7.904, 22.414], [0.986, 8.479, 15.328], [9.521, 2.655, 24.168], [7.081, 9.653, 24.218], [7.08, 6.148, 24.223], [1.3, 2.678, 18.475], [5.638, 9.652, 22.696], [2.232, 9.892, 17.125], [7.398, 9.81, 16.72], [1.83, 2.652, 24.23], [1.544, 6.305, 18.889], [9.299, 0.818, 20.078], [-0.05, 5.978, 20.348], [1.831, 9.653, 24.229], [0.257, 9.941, 20.634], [2.975, 7.902, 23.806], [6.752, 0.902, 22.403], [4.223, 4.41, 22.219], [1.503, 0.902, 22.416], [5.258, 4.334, 18.479], [0.39, 2.652, 22.698], [0.076, 0.893, 18.466], [8.137, 1.333, 16.457], [5.54, 6.185, 20.612], [9.522, 9.648, 24.169], [8.226, 7.898, 23.795], [9.453, 4.171, 20.066], [7.079, 2.65, 24.217], [6.716, 2.906, 18.964], [4.362, 7.844, 19.978], [0.389, 9.651, 22.697], [4.158, 4.627, 20.094], [6.753, 4.402, 22.404], [3.263, 7.502, 18.237], [2.981, 7.131, 14.311], [2.607, 1.33, 19.19], [6.749, 7.9, 22.411], [2.975, 4.402, 23.805], [9.522, 6.149, 24.166], [8.226, 4.399, 23.793], [7.879, 1.142, 18.49], [9.689, 10.626, 15.799], [4.272, 6.153, 24.18], [5.35, 0.947, 18.462], [1.83, 6.153, 24.225], [6.645, 9.832, 18.574], [7.291, 3.177, 16.992], [7.708, 4.796, 19.32], [4.274, 9.655, 24.175], [5.636, 6.15, 22.702], [4.342, 9.148, 15.784], [8.469, 0.769, 11.053], [6.322, 9.477, 14.542], [5.018, 6.002, 15.624], [5.998, 7.928, 18.68], [3.272, 0.9, 15.791], [8.153, 7.233, 20.059], [3.425, 2.591, 12.378], [7.518, 3.256, 13.849], [1.081, 7.83, 13.339], [8.459, 6.979, 17.886], [6.788, 5.599, 17.126], [8.264, 7.78, 14.998], [9.589, 8.514, 16.73], [0.229, 2.596, 20.495], [3.106, 9.51, 20.121], [1.491, 0.946, 14.573], [0.61, 8.128, 18.564], [0.28, 4.517, 15.892], [9.624, 2.458, 15.204]]}, "notes_on_the_results": {"known_limit": "Where our DFT code holds a lanthanide's 4f shell in the core, it uses pslibrary's PAW files with an added f projector. That projector was set by agreement with VASP, so a repeat in VASP isn't wholly independent. "}, "run_times": ["melt and quench of 2 cells with the learned potential PET-MAD, 64 runs (164 atoms): 2,072 to 5,028 s each on 4 vCPUs (AMD EPYC, Intel Xeon).", "r²SCAN relaxation in our DFT code, 128 runs (164 atoms): 156 to 1,005 s each on 16 vCPUs (AMD EPYC, Intel Xeon).", "HSE06 single point in our DFT code, 4 runs (164 atoms): 430 to 716 s each on 16 vCPUs (AMD EPYC, Intel Xeon)."]}